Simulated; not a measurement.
{"formula": "YRh5As2", "space_group": "Immm", "property": "Bader charges", "method": {"name": "r²SCAN, with Bader's analysis of the density", "program": "our DFT code", "known_error": "In our tests on over 100 crystals, our DFT code's and VASP's mean charges of an element differed by 0.01 e in the median, and by about 0.3 e at most, in perchlorates, where our DFT code's match a calculation with all the electrons."}, "notes": ["Sites are numbered by element in the order of the structure's list, and are given only where an element's atoms differ by 0.05 e or more.", "A Bader charge is not an oxidation state: in a salt it's usually smaller, and in an alloy it also counts how the atoms share the space.", "Our own script averages the atoms' charges, and gives any maximum of the density on a bond between two like atoms of a non-metal or metalloid to those atoms.", "Electrons between the atoms, as in an electride, count as an atom's unless the density has a maximum there."], "values": {"mean_charges_e": {"Y": 1.83, "Rh": -0.34, "As": -0.06}, "charges_of_unlike_sites_e": {"Rh1": -0.24, "Rh2": -0.36}, "mean_basin_volumes_Å3": {"Y": 15.2, "Rh": 16.9, "As": 14.9}}, "structure": {"cell": {"a": 3.883, "b": 6.942, "c": 9.602}, "sites": [["Y", "2a", 0, 0, 0], ["Rh", "2d", 0.5, 0, 0.5], ["Rh", "8l", 0, 0.1983, 0.3562], ["As", "4j", 0.5, 0, 0.2523]], "relaxed_in": "r²SCAN", "starting_structure": "a calculated one from the Alexandria database"}, "ground_state": {"method": "r²SCAN", "program": "our DFT code", "energy_above_hull_meV_per_atom": 35, "magnetic_order": "none"}, "run_times": {"this_property": ["Our DFT code, r²SCAN single point with Bader charges (8 atoms, 675 k-points): 41 s on 4 vCPUs (AMD EPYC)."]}}